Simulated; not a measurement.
{"formula": "Lu2NiMnO6", "space_group": "P2_1/c", "property": "effective masses", "method": {"name": "r²SCAN+U without spin–orbit coupling or phonons, as the bare bands' conductivity masses, averaged over each edge's carriers at 300 K", "program": "The DFT code and BoltzTraP2 26.3.1"}, "notes": ["A carrier's mass is the harmonic mean over directions.", "The distance to the next band is the least at one k-point, among the states within 0.1 eV of the edge.", "A density-of-states mass is that of one band with both spins which would hold as many carriers.", "r²SCAN puts lutetium's filled 4f level too high, so it may form the valence top here or mix into it, where a real crystal's doesn't.", "The moments are held in their order, which a real crystal may have lost at 300 K. Another order, even of nearly the same energy, can halve or double a heavy mass.", "These masses can depend strongly on the U, and with the same U two codes differed by a quarter in one of our tests. Real carriers in such a crystal may hop as small polarons, which are left out.", "Coordinates of k are in the reciprocal axes of the conventional cell.", "The remaining notes are on the crystal's structure and ground state.", "In our tests on oxides, the gap in r²SCAN with a U missed measured ones by 0.5 eV on average, and was about as often too wide as too narrow.", "r²SCAN+U can choose the wrong magnetic order, or give one to a crystal that really has none."], "caution": "Some of these results are doubtful; see the notes after them.", "structure": {"cell": {"a": 5.146, "b": 5.508, "c": 8.991, "beta": 124.28}, "sites": [["Lu", "4e", 0.2266, 0.075, 0.7485], ["Ni", "2a", 0, 0, 0], ["Mn", "2d", 0.5, 0, 0.5], ["O", "4e", 0.1429, 0.1843, 0.4443], ["O", "4e", 0.26, 0.7053, 0.4381], ["O", "4e", 0.3763, 0.0422, 0.2585]], "relaxed_in": "r²SCAN+U (U = 2.4 eV on Ni and 1.7 eV on Mn)", "starting_structure": "a calculated one from the Open Quantum Materials Database"}, "values": {"electron_mass_mₑ": 2.7, "electron_masses_by_direction_mₑ": {"along b": 1.9, "at 8° from the normal to the ab plane": 2.6, "at 8° from a": 5.3}, "electron_density_of_states_mass_mₑ": 3.2, "effective_density_of_conduction_states_at_300_K_per_cm3": 1.5e+20, "conduction_bottom_at": "zone-boundary point k = (0.5, 0.5, −0.5)", "distance_to_the_next_conduction_band_of_its_spin_eV": 0.0, "distance_to_the_conduction_bottom_of_the_other_spin_eV": 0.78, "hole_mass_mₑ": 3.4, "hole_masses_by_direction_mₑ": {"at 15° from the normal to the ab plane": 3.1, "along b": 3.2, "at 15° from a": 4.1}, "hole_density_of_states_mass_mₑ": 3.2, "effective_density_of_valence_states_at_300_K_per_cm3": 1.5e+20, "valence_top_at": "zone-boundary point k = (0.5, 0, 0)", "distance_to_the_next_valence_band_of_its_spin_eV": 0.0, "distance_to_the_valence_top_of_the_other_spin_eV": 0.37}, "ground_state": {"method": "r²SCAN+U", "program": "dft", "energy_above_hull_meV_per_atom": 0, "magnetic_order": "ferromagnetic"}, "notes_on_the_results": {"notes": ["Two bands of one spin meet at the conduction bottom."], "on_the_method": {"known_error": "We have no test on magnets or on bands as narrow as its holes', whose masses depend strongly on the functional and the U, and whose real carriers often hop as small polarons."}}, "run_times": {"this_property": ["r²SCAN+U single point with band energies, 8 runs (20 atoms, 200 k-points, spin-polarised): from 32 s (bands at 78 k-points) to 95 s (bands at 160 k-points) on 16 vCPUs (AMD EPYC), summing to 6.8 min.", "BoltzTraP2, band interpolation and Boltzmann transport (20 atoms, 10 bands, 586 irreducible k-points): 10 s on 4 vCPUs (AMD EPYC).", "Together these used 1.8 vCPU-hours."]}}